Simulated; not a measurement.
{"layers_of": "CH", "formula": "CH", "series": "Only the coverage changes.", "face": "IrAl(110)", "about": "Part of a network of reactions for the thermal atomic layer deposition of IrAl on itself. The slab was cut from the crystal at rev-vdW-DF2's lattice (a = 3.006 Å), and is 6.5 Å thick, with its lowest 50% of atoms held and Al and Ir outermost. In rev-vdW-DF2 it had the lowest surface energy, by only 1 to 3%, of 8 endings of 5 low-index faces that aren't polar, each in its smallest cell, at chemical potentials midway between those of the film's equilibria with its two neighbouring solids. In rev-vdW-DF2's tests of this slab with Cl, CO and an adatom, a finer k-mesh than the energies' moved an energy of adsorption by up to 0.04 eV (2.2%), a wider cell (where the site was the same) by 0.02 eV (1.0%), and more held layers by 0.08 eV (4.1%), where the percentages are of those energies' mean size.", "method": "Plane-wave PAW DFT in our DFT code. rev-vdW-DF2 made the structures and vibrations, from starts that learned potentials proposed, and r²SCAN+rVV10, optB88-vdW and RPBE are single points on those structures. optB88-vdW is close kin to rev-vdW-DF2, so their agreement shows little. RPBE has no dispersion, so it binds large fragments too weakly, to the slab and to each other. A star marks what is adsorbed. Energies are electronic, with no zero-point energy unless they say so. PET-MAD ran with D3 dispersion. The slab is Al32Ir32, with its lowest 32 atoms held, in a cell of 1.02 nm² by 22.5 Å, with a dipole correction. Its k-mesh is 2×2 shifted for structures and 3×3 for energies, which are extrapolated from a Gaussian smearing of 0.2 eV. Each energy had a search for lower electronic states. rev-vdW-DF2's also tested for a magnet, and the other methods have spin only where it found one. Each layer is the lowest that was found with every copy whole and touching the slab, and with no atom of the slab over about 1.8 Å from its site. It has to repeat with the cell, so an order that doesn't fit is missed. Copies may not come within bonding distance, of about 1.25 single bonds, except by metal, Si or B atoms, or as bare P. Nothing here tests a layer against breaking up, or against a compound of the film.", "known_errors": ["Against 9 binding energies of H, O and small molecules on Ru, Rh and Ir, derived from measurements, the mean absolute error was 0.33 eV (29% of the mean size) in rev-vdW-DF2, 0.49 (43%) in r²SCAN+rVV10, 0.33 (29%) in optB88-vdW and 0.29 (25%) in RPBE. In rev-vdW-DF2, all of them were too strong. RPBE's error is mostly that of NH₃ and two alkanes, which it binds too weakly or not at all. In rev-vdW-DF2, 7 differences between them of over 0.2 eV (0.61 on average) were 25% off, and 100% had the right sign. So rev-vdW-DF2 missed our pass mark (0.2 eV and 25%, with differences under 50% off and 85% right in sign). Trends between faces are barely tested. No measured case had a halogen, a precursor or a large ligand, or was on Mo or a compound.", "Against the 7 densest layers seen in vacuum on Ru and Rh, the mean absolute error was 0.10 of a layer (17% of the mean size) in rev-vdW-DF2, 0.14 (23%) in r²SCAN+rVV10, 0.10 (17%) in optB88-vdW and 0.08 (14%) in RPBE. Ours end where one more molecule binds by under 30 kT, partly at assumed temperatures, and Cl's and Br's were 56% and 31% too dense in rev-vdW-DF2, though slow sticking may limit the measured ones. Against 2 measured falls of binding with coverage on Ru, the mean absolute error was 0.18 eV (41% of the mean size) in rev-vdW-DF2, 0.15 (34%) in r²SCAN+rVV10, 0.18 (40%) in optB88-vdW and 0.07 (16%) in RPBE. So rev-vdW-DF2 met our pass mark (20% in the layers, and 0.2 eV and 50% in the falls). No measured case was of a large ligand, or on Mo or a compound.", "For 42 random fragments and faces, a search twice as long from another seed differed by 0.010 eV a copy on average over 216 counts (4% of their mean change with coverage), and 0.24 at worst, where no atom of the slab had moved by over 0.8 Å. Where one had, it was 0.037 eV a copy on average over 69 counts (11% of their mean change with coverage), and 0.23 at worst.", "In 54 random cases with no spin in the narrower cells, VASP's r²SCAN+rVV10 gave the changes in a copy's mean energy with coverage within 0.011 eV of this program's on average (2.4% of their mean size), and 0.05 eV at worst."], "search": "At each count the learned potential PET-MAD began 64 to 96 relaxations, of ordered and random arrangements and of changes to the lowest. Another learned potential also ranked the lowest, with short anneals. DFT relaxed up to 4 of each count, and a lower one may exist.", "reaction": "CH4(g) → CH* + 1.5 H2(g)", "how_to_read": "A further copy's energy is the mean for those added since the row before. Structures have z from the clean slab's highest atom. Distances between copies leave out H. Only the last listed copy vibrates, with everything else still, and it needn't be a typical one.", "clean_face_in_rev-vdW-DF2": {"sides_Å": [[10.41, 0.0], [-3.47, 9.82]], "repeats_of_its_smallest_cell": 8, "work_function_eV": 5.22, "highest_atoms_Å": "Al 6.94 6.14 -2.25; Al 1.74 6.14 -2.25; Al 5.21 3.68 -2.25; Al 8.68 1.23 -2.25; Al 0.00 3.68 -2.25; Al 3.47 1.23 -2.25; Al 3.47 8.59 -2.25; Al -1.74 8.59 -2.25; Ir 4.34 6.14 -2.33; Ir -0.87 6.14 -2.33; Ir 2.60 3.68 -2.33; Ir 6.08 1.23 -2.33; Ir 7.81 3.68 -2.33; Ir 0.87 1.23 -2.33; Ir 0.87 8.59 -2.33; Ir 6.08 8.59 -2.33; Al 5.21 7.36 0.00; Al 0.00 7.36 0.00; Al 3.47 4.91 0.00; Al 6.94 2.45 0.00; Al -1.73 4.91 0.00; Al 1.74 2.45 0.00; Al 5.21 0.00 0.00; Al 0.00 0.00 0.00; Ir 6.08 4.91 -0.25; Ir 0.87 4.91 -0.25; Ir 4.34 2.45 -0.24; Ir 7.81 0.00 -0.24; Ir -0.87 2.45 -0.24; Ir 2.60 0.00 -0.24; Ir 2.60 7.36 -0.25; Ir -2.60 7.36 -0.25"}, "layers": [{"copies": 1, "per_nm²": 1.0, "each_further_copy_eV": {"rev-vdW-DF2": 1.46, "r²SCAN+rVV10": 1.51, "optB88-vdW": 1.54, "RPBE": 1.75, "range": "0.29 eV, 19% of their mean size (0.08 eV without RPBE)", "signs": "agree"}, "in_rev-vdW-DF2": {"copies_by_their_bonds": {"C to 2 Ir": 1}, "bonds_to_the_slab_Å": {"C–Ir": "1.97"}, "mean_bader_charge_e": -0.46, "work_function_eV": 4.95, "largest_move_of_a_slab_atom_Å": 0.17, "the_last_copy's_wavenumbers_cm-1": "86 477 662 663 803 3002", "structure_Å": "C 0.01 11.04 1.26; H 0.02 11.03 2.36"}}, {"copies": 4, "per_nm²": 3.9, "each_further_copy_eV": {"rev-vdW-DF2": 1.67, "r²SCAN+rVV10": 1.8, "optB88-vdW": 1.67, "RPBE": 2.14, "range": "0.47 eV, 26% of their mean size (0.13 eV without RPBE)", "signs": "agree"}, "mean_of_all_copies_eV": {"rev-vdW-DF2": 1.62, "r²SCAN+rVV10": 1.73, "optB88-vdW": 1.64, "RPBE": 2.04}, "in_rev-vdW-DF2": {"copies_by_their_bonds": {"C to 1 Al and 2 Ir": 3, "C to 2 Al and 2 Ir": 1}, "bonds_to_the_slab_Å": {"C–Al": "1.97 to 1.99", "C–Ir": "2.06 to 2.23"}, "to_the_nearest_other_copy_Å": "2.95 to 5.37", "mean_bader_charge_e": -0.99, "work_function_eV": 4.68, "largest_move_of_a_slab_atom_Å": 0.39, "the_last_copy_is_bonded": "C to 1 Al and 2 Ir", "the_last_copy's_wavenumbers_cm-1": "391 434 574 714 811 3024", "structure_Å": "C 8.06 1.70 1.09; H 8.14 1.65 2.18; C 4.13 0.75 1.07; H 3.97 0.85 2.15; C 4.32 6.15 0.84; H 4.33 6.16 1.94; C -0.65 4.10 1.09; H -0.56 4.03 2.18"}}, {"copies": 6, "per_nm²": 5.9, "each_further_copy_eV": {"rev-vdW-DF2": 1.84, "r²SCAN+rVV10": 1.93, "optB88-vdW": 1.88, "RPBE": 2.25, "range": "0.41 eV, 21% of their mean size (0.09 eV without RPBE)", "signs": "agree"}, "mean_of_all_copies_eV": {"rev-vdW-DF2": 1.69, "r²SCAN+rVV10": 1.8, "optB88-vdW": 1.72, "RPBE": 2.11}, "in_rev-vdW-DF2": {"copies_by_their_bonds": {"C to 1 Al and 2 Ir": 5, "C to 2 Al and 2 Ir": 1}, "bonds_to_the_slab_Å": {"C–Al": "1.93 to 2.13", "C–Ir": "2.00 to 2.22"}, "to_the_nearest_other_copy_Å": "2.93 to 3.14", "mean_bader_charge_e": -0.92, "work_function_eV": 4.49, "largest_move_of_a_slab_atom_Å": 0.45, "the_last_copy_is_bonded": "C to 1 Al and 2 Ir", "the_last_copy's_wavenumbers_cm-1": "348 501 571 769 814 3031", "structure_Å": "C 4.50 4.08 1.07; H 4.59 3.98 2.16; C -2.21 8.93 1.12; H -2.10 8.83 2.21; C 9.11 0.96 1.18; H 9.24 0.87 2.27; C -0.83 6.12 0.89; H -0.87 6.09 1.99; C 2.84 1.67 1.07; H 2.94 1.62 2.16; C 4.24 8.06 1.09; H 4.10 8.14 2.18"}}, {"copies": 8, "per_nm²": 7.8, "mean_of_all_copies_eV": {"rev-vdW-DF2": 1.75, "r²SCAN+rVV10": 1.84, "optB88-vdW": 1.76, "RPBE": 2.17}, "in_rev-vdW-DF2": {"copies_by_their_bonds": {"C to 1 Al and 2 Ir": 6, "C to 2 Al and 2 Ir": 2}, "bonds_to_the_slab_Å": {"C–Al": "1.90 to 2.02", "C–Ir": "2.06 to 2.26"}, "to_the_nearest_other_copy_Å": "3.02 to 3.04", "mean_bader_charge_e": -0.95, "work_function_eV": 4.24, "largest_move_of_a_slab_atom_Å": 0.89, "the_last_copy_is_bonded": "C to 1 Al and 2 Ir", "the_last_copy's_wavenumbers_cm-1": "420 545 553 841 845 3020", "structure_Å": "C 8.19 1.57 1.13; H 8.24 1.55 2.22; C 1.25 6.48 1.13; H 1.29 6.45 2.22; C 0.78 1.10 0.99; H 1.01 1.43 2.02; C 2.69 3.81 0.99; H 2.46 3.48 2.02; C 2.72 9.12 1.05; H 2.86 9.02 2.14; C -1.25 8.24 1.13; H -1.29 8.28 2.22; C 5.70 3.34 1.13; H 5.65 3.36 2.22; C 7.69 5.61 1.05; H 7.55 5.71 2.13"}}, {"copies": 10, "per_nm²": 9.8, "mean_of_all_copies_eV": {"rev-vdW-DF2": 1.88, "r²SCAN+rVV10": 1.99, "optB88-vdW": 1.91, "RPBE": 2.33}, "in_rev-vdW-DF2": {"copies_by_their_bonds": {"C to 1 Al and 2 Ir": 8, "C to 2 Al and 2 Ir": 2}, "bonds_to_the_slab_Å": {"C–Al": "1.90 to 2.04", "C–Ir": "2.05 to 2.21"}, "to_the_nearest_other_copy_Å": "2.97 to 3.02", "mean_bader_charge_e": -0.91, "work_function_eV": 4.14, "largest_move_of_a_slab_atom_Å": 0.84, "the_last_copy_is_bonded": "C to 1 Al and 2 Ir", "the_last_copy's_wavenumbers_cm-1": "422 453 598 720 856 3041", "structure_Å": "C 8.22 1.51 1.12; H 8.35 1.42 2.20; C 1.31 6.48 1.12; H 1.44 6.38 2.20; C 0.78 1.10 1.06; H 1.02 1.44 2.08; C 2.70 3.81 1.06; H 2.46 3.47 2.08; C 2.92 8.98 1.11; H 3.00 8.92 2.20; C 3.78 1.01 0.97; H 3.60 1.14 2.04; C -1.31 8.25 1.12; H -1.44 8.34 2.21; C -0.32 3.91 0.98; H -0.13 3.78 2.06; C 5.67 3.40 1.12; H 5.54 3.49 2.21; C 7.49 5.75 1.11; H 7.42 5.80 2.20"}}, {"copies": 11, "per_nm²": 10.8, "mean_of_all_copies_eV": {"rev-vdW-DF2": 1.97, "r²SCAN+rVV10": 2.07, "optB88-vdW": 2.0, "RPBE": 2.42}, "in_rev-vdW-DF2": {"copies_by_their_bonds": {"C to 1 Al and 2 Ir": 8, "C to 2 Al and 2 Ir": 3}, "bonds_to_the_slab_Å": {"C–Al": "1.86 to 2.01", "C–Ir": "2.05 to 2.30"}, "to_the_nearest_other_copy_Å": "2.95 to 3.04", "mean_bader_charge_e": -0.93, "work_function_eV": 4.2, "largest_move_of_a_slab_atom_Å": 0.95, "the_last_copy_is_bonded": "C to 2 Al and 2 Ir", "the_last_copy's_wavenumbers_cm-1": "342 524 592 629 873 3040", "structure_Å": "C 8.21 1.54 1.13; H 8.34 1.45 2.22; C 1.33 6.43 1.05; H 1.57 6.27 2.11; C 0.77 1.09 1.12; H 1.07 1.52 2.09; C 2.58 3.65 1.00; H 2.56 3.61 2.10; C 3.01 8.96 1.10; H 3.18 8.85 2.18; C 3.84 0.90 1.06; H 3.64 1.06 2.13; C -1.29 8.25 1.13; H -1.41 8.35 2.22; C -0.43 3.92 1.06; H -0.21 3.78 2.13; C 5.62 3.40 1.05; H 5.38 3.57 2.11; C 7.45 5.82 1.10; H 7.28 5.95 2.18; C 4.46 6.31 1.07; H 4.42 6.25 2.16"}}, {"copies": 12, "per_nm²": 11.7, "mean_of_all_copies_eV": {"rev-vdW-DF2": 2.1, "r²SCAN+rVV10": 2.2, "optB88-vdW": 2.14, "RPBE": 2.56}, "in_rev-vdW-DF2": {"copies_by_their_bonds": {"C to 1 Al and 2 Ir": 8, "C to 2 Al and 2 Ir": 4}, "bonds_to_the_slab_Å": {"C–Al": "1.94 to 1.96", "C–Ir": "2.07 to 2.27"}, "to_the_nearest_other_copy_Å": "2.98 to 3.01", "mean_bader_charge_e": -0.89, "work_function_eV": 4.09, "largest_move_of_a_slab_atom_Å": 0.23, "the_last_copy_is_bonded": "C to 1 Al and 2 Ir", "the_last_copy's_wavenumbers_cm-1": "480 481 581 767 884 3022", "structure_Å": "C 6.08 1.24 1.05; H 6.08 1.24 2.15; C 6.51 6.44 1.12; H 6.75 6.27 2.18; C 4.77 3.99 1.12; H 5.01 3.82 2.18; C -2.16 8.89 1.12; H -1.93 8.73 2.17; C 3.04 1.53 1.12; H 3.28 1.37 2.17; C -0.87 6.13 1.05; H -0.87 6.13 2.15; C 7.81 3.67 1.05; H 7.81 3.68 2.15; C 0.43 3.38 1.12; H 0.20 3.54 2.18; C 2.16 5.83 1.12; H 1.93 6.00 2.17; C 0.87 8.60 1.05; H 0.87 8.60 2.15; C 9.11 0.92 1.12; H 8.88 1.09 2.18; C 3.90 8.29 1.12; H 3.67 8.45 2.17"}}], "denser_layers": "With 13 copies PET-MAD's relaxations left no such layer: two copies came within bonding distance (32 starts). DFT didn't try that count. So the last row is where the search ended, and a real layer may saturate before or after it.", "whether_the_methods_agree_on_further_copies": {"margin_eV": 0.05, "on_each_member's_sign": {"agree": 3, "disagree": 0}, "on_each_pair's_order": {"agree": 3, "disagree": 0}}, "doubts": ["Some of these results are doubtful; see the notes after them."], "notes_on_the_results": {"doubts": ["With 8, 10, 11 in the cell, atoms of the slab move by up to 0.9 Å, which the listed structures don't show. So those energies include a lifting of atoms or a rebuilding of the face, which wasn't searched for itself. They can lie several eV a cell above the lowest, so no further copy's energy is listed between such a row and the next."]}, "run_times": ["a search for a fragment's layers with the learned potential PET-MAD (96 atoms): 2,041 s on 16 vCPUs (AMD EPYC).", "anneals by molecular dynamics, and relaxations with a learned potential, and not DFT, 7 runs (66 to 88 atoms): 24 to 130 s each on one shared H100.", "relaxations with a learned potential, and not DFT, 7 runs (66 to 88 atoms): 1 to 2 s each on one shared H100.", "rev-vdW-DF2 relaxation of a slab in our DFT code, 27 runs (64 to 88 atoms): 18 to 212 s each on 16 vCPUs (AMD EPYC, Intel Xeon).", "rev-vdW-DF2 single point on a slab in our DFT code, with a search for lower electronic states, 9 runs (64 to 88 atoms): 18 to 289 s each on 16 vCPUs (AMD EPYC).", "r²SCAN+rVV10 single point on a slab in our DFT code, with a search for lower electronic states, 8 runs (64 to 88 atoms): 67 to 139 s each on 16 vCPUs (AMD EPYC).", "optB88-vdW single point on a slab in our DFT code, with a search for lower electronic states, 8 runs (64 to 88 atoms): 24 to 94 s each on 16 vCPUs (AMD EPYC, Intel Xeon).", "RPBE single point on a slab in our DFT code, with a search for lower electronic states, 8 runs (64 to 88 atoms): 18 to 45 s each on 16 vCPUs (AMD EPYC).", "rev-vdW-DF2 force constants of an adsorbate by finite differences in our DFT code, 7 runs (66 to 88 atoms): 149 to 279 s each on 16 vCPUs (AMD EPYC, Intel Xeon)."]}